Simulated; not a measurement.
{"formula": "Pr2O2(CN2)", "space_group": "P-3m1", "property": "refractive index and optical absorption", "method": {"name": "r²SCAN by independent particles, moved to HSE06's gap, without excitons, local fields, phonons or spin–orbit coupling", "program": "our DFT code"}, "notes": ["Local fields, which are strong in a molecule or a molecular ion, would lower the index most along its bonds, and can halve the birefringence, though they hardly changed a carbonate's. The 4f electrons of Pr are held in the core, so every transition from or to them is missing, and the real crystal can absorb light below these onsets.", "The remaining notes are on the crystal's structure and ground state.", "Pr is calculated as trivalent, with its 4f electrons held in the core, so their moment and levels are left out. Its PAW file is pslibrary's, regenerated with an added f projector that was set by agreement with VASP.", "Pr's filled 4f level can really lie above the anions' bands, and narrow the gap greatly.", "The gap in r²SCAN is usually too narrow, unless a real 4f level lies inside it."], "values": {"refractive_index_at_long_wavelengths": 1.97, "electronic_permittivity": 3.87, "refractive_index_at_589_nm": 2.01, "refractive_index_at_589_nm_by_polarisation": {"across c": 1.9, "along c": 2.22}, "birefringence_at_long_wavelengths": 0.291, "birefringence_at_589_nm": 0.32, "abbe_number": 34, "onset_of_direct_absorption_at_1_per_μm_eV": 5.31, "onset_above_band_gap_eV": 0.39, "onset_of_direct_absorption_at_10_per_μm_eV": 5.7, "direct_absorption_at_589_nm_per_μm": 0, "efficiency_of_an_ideal_solar_cell_0.5_μm_thick_by_direct_absorption_percent": 0.0}, "structure": {"cell": {"a": 3.949, "c": 8.386}, "sites": [["Pr", "2d", "1/3", "2/3", 0.3184], ["C", "1a", 0, 0, 0], ["O", "2d", "1/3", "2/3", 0.6037], ["N", "2c", 0, 0, 0.1465]], "relaxed_in": "r²SCAN", "starting_structure": "a calculated one from the Materials Project"}, "ground_state": {"method": "r²SCAN", "program": "our DFT code", "energy_above_hull_meV_per_atom": 0, "magnetic_order_without_4f_moments": "none"}, "notes_on_the_results": {"notes": ["Every transition is moved up by 0.84 eV, which makes the least direct gap 4.92 eV, as in HSE06. That is also its band gap.", "The transition across r²SCAN's least direct gap, at Γ, is forbidden or nearly so: its Kane energy 2|p|²/m is under 0.01 eV. The first transition at that point whose mean Kane energy is 1 eV or more lies 0.80 eV higher.", "Direct absorption that is under 1 per μm, but can still matter in a thick piece, begins at the least direct gap of 4.92 eV.", "The polarisations' onsets lie close together: their spread, from where one reaches 1 per μm to where all do, is 0.02 eV.", "Up to 12 eV, the mean ε₂, smoothed, has peaks of 6.6 at 7.6 eV, 5.9 at 9.7 eV and 4.4 at 10.4 eV.", "The onsets share the error of HSE06's gap. In our tests on crystals other than halides to which it gave 4 to 6 eV, HSE06 missed 14 measured band gaps by 0.4 eV on average, nearly always too narrow, and 28 edges of absorption by as much, either way."], "on_the_method": {"known_error": "We have no test with 4f electrons held in the core, and in our tests on 54 other crystals with direct gaps over 1.2 eV, it missed the refractive index measured below the gap by 3% on average."}}, "run_times": {"this_property": ["Our DFT code, HSE06 single point with band energies (7 atoms, 75 k-points, bands at 6 k-points): 33 s on 16 vCPUs (AMD EPYC).", "Our DFT code, r²SCAN single point with independent-particle optics, 2 runs (7 atoms, 196 k-points): 6 s (1 k-point for the optics, 24 empty bands) and 1.9 min (34 empty bands) on 4 vCPUs (AMD EPYC).", "Together these used 17 vCPU-minutes."]}}